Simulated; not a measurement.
{"formula": "LaTeO4Cl", "space_group": "C2/m", "property": "band gap", "method": {"name": "HSE06, without phonons or spin–orbit coupling, but for the values that name the coupling", "program": "dft", "known_error": "In our tests on 150 semiconductors to which it gave 1 to 4 eV, HSE06 missed the measured gap by 0.3 eV on average, and was up to about 1 eV too narrow in ionic ones."}, "notes": ["The change that spin–orbit coupling makes to the gap is from HSE06 made self-consistent with it."], "values": {"band_gap_eV": 3.74, "gap_type": "direct", "valence_top_at": "Γ", "conduction_bottom_at": "Γ", "least_direct_gap_eV": 3.74, "band_gap_with_spin_orbit_eV": 3.74, "least_direct_gap_with_spin_orbit_eV": 3.74}, "structure": {"cell": {"a": 10.713, "b": 7.584, "c": 7.182, "beta": 106.59}, "sites": [["La", "4i", 0.223, 0, 0.1256], ["Te", "4i", 0.364, 0, 0.7355], ["Cl", "4i", 0.014, 0, 0.7671], ["O", "4i", 0.2933, 0, 0.4765], ["O", "4i", 0.4609, 0, 0.1999], ["O", "8j", 0.1979, 0.3184, 0.1482]], "relaxed_in": "r²SCAN", "starting_structure": "a calculated one from the Alexandria database"}, "ground_state": {"method": "r²SCAN", "program": "dft", "energy_above_hull_meV_per_atom": 100, "band_gap_eV": 2.78, "band_gap_with_spin_orbit_eV": 2.78, "magnetic_order": "none"}, "run_times": {"this_property": ["HSE06 single point with band energies (14 atoms, 30 k-points, bands at 4 k-points): 31 s on 16 vCPUs (Intel Xeon).", "HSE06 single point (14 atoms, 18 k-points): 15 s on 16 vCPUs (Intel Xeon).", "HSE06+SOC single point (14 atoms, 18 k-points): 2.1 min on 16 vCPUs (Intel Xeon).", "Together these used 45 vCPU-minutes."]}}